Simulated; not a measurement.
{"material": "amorphous SiO₂/largely crystalline HfO₂ with an oxide layer of 50% La and 50% Lu", "family": "dipole layers between amorphous silica and largely crystalline hafnia", "design": {"dopant": "La", "codopant": "Lu", "share": 50}, "added_cations_1e14_per_cm2": {"La": 3.63, "Lu": 3.63}, "method": "Learned potentials made this structure. NEP89 quenched the two films, and PET-MAD relaxed them, and then, with every mass set to 25 u, melted the middle of the stack at 5000 K, held it at 3200 K for 4.5 ps, cooled it to 1400 K in 9 ps and then to 100 K, and relaxed it. r²SCAN at 500 eV (PAW, Γ point, dipole correction) then relaxed it for up to 12 steps, towards 0.12 eV/Å. Atoms tagged 0 stayed where the potentials put them, and those tagged 2 moved as one body. The undoped stacks' and crystalline oxides' values were calculated beforehand in the DFT code, with the same PAW files. A threshold shift is the vacuum step of a blank, which is the same stack with a layer of HfO₂, less this stack's.", "check_against_measurements": "This method missed its check: for six elements, differences between mean shifts were 0.32 V off, where 0.25 was allowed and predicting no change gives 0.44. That supports a large change's direction, and not its size. The other quantities are unchecked. No measured shift was compared for Lu.", "limits": "There is no silicon channel, gate metal or fixed charge, and the layer was put at the interface by hand. The potentials have no explicit long-range electrostatics. PET-MAD's energies favour large dipoles more than r²SCAN's do, so it probably exaggerates differences between layers. The slab's free faces can set its gap. The melt's height is fixed by an assumed volume for each oxide, which the added thickness mostly repeats.", "note": "This is one small glass. Its step scatters from glass to glass by 0.6 to 1.2 V, depending on the layer, so only the mean of many is a prediction. A state's shares are as the DFT code divides it among the atoms, and another division would give other shares.", "zero_of_the_shifts": "The blank only adds HfO₂ to HfO₂, which should shift nothing, yet its vacuum step lies 0.26 ± 0.05 V from that of the stack with no layer, for an unknown cause. So the zero of these shifts is unsure by about that much, and those from the blank were mostly more negative than the measured ones.", "threshold_shift_of_all_cells_V": {"mean": -0.413, "standard_error": 0.068, "cells": 128, "mean_from_the_stack_with_no_layer": -0.148}, "r2SCAN": {"vacuum_step_hafnia_less_silica_eV": 0.32, "slab_gap_eV": 3.586, "highest_filled_state_shares": {"O": 0.93, "Si": 0.0, "Hf": 0.03, "Lu": 0.02, "La": 0.01}, "lowest_empty_state_shares": {"O": 0.61, "Si": 0.14, "Hf": 0.03, "Lu": 0.01, "La": 0.22}, "threshold_shift_V": -2.177, "largest_force_left_eV_per_angstrom": 0.102, "dopants": {"La": {"effective_coordination_number": 4.92, "oxygen_bond_angstrom": 2.395, "share_of_its_oxygens_on_Si": 0.36, "share_of_its_oxygens_on_Hf": 0.73}, "Lu": {"effective_coordination_number": 5.21, "oxygen_bond_angstrom": 2.199, "share_of_its_oxygens_on_Si": 0.32, "share_of_its_oxygens_on_Hf": 0.89}}, "Si_O_Si_bridges": 42, "oxygens_on_one_Si": 12, "O_O_bonds": 0}, "structure_from_the_learned_potentials": {"cell_angstrom": [10.5, 10.5, 29.0], "elements": "O O Si O Si O O O O O Si Si O O O O O O O Si O O Si O O O O O Si O O O O Si O Si O Si O O Si O O O Si O O O Si O Si Si Si Si Si O O O O O O O O O Si Si Si Si O Si O Si Hf O O O Hf Hf O O O O O O Hf Hf O O O O O O O O O O O O O O O Hf Hf O O Hf Hf O O Hf Hf O O O Hf O O Hf Hf Hf O Hf O O O O O Hf O O Hf Hf O Hf O O O O Hf Hf O O Hf Hf Lu La O O O O Lu Lu O O O O O La La O La Lu O O", "tags": "00010011011110000011101100110101000001010110010010111111110011111000000011221221212122212111122122222211211112222122112211212112221121111212111211111111111111111111", "positions_angstrom": [[3.497, 2.172, 6.114], [4.709, 10.22, 8.441], [0.591, 2.062, 8.476], [7.436, 2.563, 9.324], [2.102, 1.363, 6.124], [1.678, 7.81, 5.016], [0.761, 2.334, 10.031], [2.614, 0.586, 14.405], [9.574, 1.588, 8.132], [8.836, 0.429, 10.238], [6.846, 4.039, 9.648], [9.039, 5.568, 11.439], [5.612, 4.021, 10.747], [1.025, 2.388, 5.459], [9.637, 4.157, 6.207], [4.038, 8.484, 5.668], [7.383, 0.137, 8.083], [5.687, 0.768, 6.274], [4.372, 6.182, 10.573], [5.05, 5.196, 11.764], [7.305, 6.43, 15.567], [10.448, 8.305, 8.749], [4.516, 1.006, 9.44], [7.94, 4.883, 10.49], [1.365, 6.654, 7.397], [8.922, 6.267, 7.828], [8.229, 7.934, 9.91], [2.341, 7.676, 9.674], [2.509, 8.99, 5.774], [8.527, 6.903, 12.229], [2.26, 10.498, 5.249], [3.068, 1.131, 10.182], [4.19, 7.248, 8.045], [8.236, 1.189, 8.951], [9.948, 6.637, 5.481], [6.011, 10.142, 7.415], [7.526, 5.428, 5.787], [3.986, 7.489, 9.674], [5.747, 3.474, 6.189], [4.643, 10.003, 12.85], [4.978, 2.168, 6.728], [10.104, 6.152, 10.262], [9.874, 4.584, 12.386], [4.911, 2.234, 8.372], [9.001, 5.64, 6.336], [8.991, 1.518, 12.603], [5.216, 6.1, 6.149], [1.629, 1.094, 7.673], [1.808, 1.667, 11.102], [0.963, 3.523, 7.836], [6.495, 5.461, 14.491], [9.391, 7.132, 9.109], [5.425, 9.742, 11.498], [1.799, 1.742, 15.216], [8.245, 8.337, 11.508], [3.764, 4.954, 12.702], [6.211, 5.665, 12.841], [2.114, 2.831, 12.112], [6.573, 4.87, 8.242], [2.074, 9.091, 7.327], [4.65, 8.689, 10.503], [5.573, 0.648, 10.635], [0.815, 0.436, 11.644], [6.868, 9.076, 11.819], [9.602, 0.427, 11.661], [6.244, 4.941, 6.635], [4.938, 7.596, 6.677], [1.471, 7.997, 8.322], [6.199, 8.6, 6.949], [1.042, 6.544, 5.798], [1.518, 5.007, 5.514], [0.704, 3.779, 6.234], [1.35, 4.407, 16.878], [4.503, 9.892, 20.06], [6.321, 6.438, 22.169], [9.821, 3.915, 21.979], [7.602, 1.302, 18.452], [8.071, 5.322, 22.461], [8.066, 9.202, 23.914], [7.941, 10.449, 20.313], [6.321, 3.913, 21.977], [8.118, 5.295, 20.334], [2.82, 6.437, 22.17], [1.11, 10.436, 20.361], [4.57, 5.323, 22.46], [1.069, 0.075, 22.446], [8.074, 6.763, 23.981], [6.83, 4.626, 17.848], [9.82, 1.194, 22.16], [5.813, 2.246, 18.843], [0.204, 1.584, 14.74], [3.369, 7.098, 19.463], [3.367, 8.242, 14.805], [4.568, 9.202, 23.918], [4.57, 6.762, 23.984], [9.783, 0.935, 18.651], [6.318, 9.166, 21.965], [4.568, 3.949, 23.93], [9.82, 6.44, 22.159], [4.568, 1.507, 23.975], [9.821, 9.169, 21.963], [6.321, 7.912, 23.551], [10.141, 0.488, 16.603], [4.711, 4.871, 20.166], [2.82, 9.163, 21.964], [9.789, 9.569, 19.698], [4.605, 9.89, 14.903], [1.507, 1.299, 16.809], [6.114, 7.569, 18.28], [1.069, 5.323, 22.459], [9.821, 7.91, 23.546], [1.071, 3.949, 23.931], [1.07, 1.506, 23.977], [2.277, 3.28, 15.349], [2.82, 7.912, 23.552], [2.819, 1.19, 22.159], [1.927, 3.337, 18.662], [8.528, 4.939, 16.697], [9.82, 2.656, 23.559], [6.32, 2.655, 23.557], [6.806, 9.991, 18.132], [2.638, 8.854, 19.816], [8.069, 3.948, 23.933], [1.15, 6.015, 18.13], [2.818, 3.913, 21.976], [0.569, 7.971, 19.525], [3.42, 4.964, 17.54], [4.568, 0.074, 22.445], [1.065, 6.762, 23.981], [6.32, 1.19, 22.163], [6.496, 8.898, 19.774], [3.122, 6.304, 14.385], [8.07, 1.507, 23.979], [2.766, 5.185, 19.461], [0.886, 5.217, 20.421], [8.404, 7.965, 19.773], [1.711, 6.149, 15.678], [1.069, 9.201, 23.917], [9.777, 6.247, 19.402], [8.07, 0.076, 22.446], [9.588, 9.242, 17.588], [10.105, 4.242, 15.658], [6.579, 3.939, 19.814], [2.82, 2.656, 23.555], [7.567, 8.349, 16.827], [1.404, 9.224, 13.542], [2.387, 9.368, 17.936], [8.131, 2.65, 19.87], [4.984, 5.595, 15.152], [9.453, 9.312, 12.067], [9.296, 3.085, 13.994], [5.228, 5.91, 17.365], [7.458, 4.146, 14.705], [1.872, 6.823, 12.889], [0.326, 9.301, 15.432], [9.147, 6.693, 17.419], [8.403, 1.51, 16.571], [1.699, 5.023, 11.492], [3.649, 1.212, 18.193], [4.521, 0.713, 16.342], [10.495, 2.789, 19.94], [0.944, 7.93, 17.13], [9.757, 4.327, 18.24], [6.286, 9.092, 15.335]]}, "structure_after_r2SCAN": {"cell_angstrom": [10.5, 10.5, 29.0], "elements": "O O Si O Si O O O O O Si Si O O O O O O O Si O O Si O O O O O Si O O O O Si O Si O Si O O Si O O O Si O O O Si O Si Si Si Si Si O O O O O O O O O Si Si Si Si O Si O Si Hf O O O Hf Hf O O O O O O Hf Hf O O O O O O O O O O O O O O O Hf Hf O O Hf Hf O O Hf Hf O O O Hf O O Hf Hf Hf O Hf O O O O O Hf O O Hf Hf O Hf O O O O Hf Hf O O Hf Hf Lu La O O O O Lu Lu O O O O O La La O La Lu O O", "tags": "00010011011110000011101100110101000001010110010010111111110011111000000011221221212122212111122122222211211112222122112211212112221121111212111211111111111111111111", "positions_angstrom": [[3.497, 2.172, 6.114], [4.709, 10.22, 8.441], [0.591, 2.062, 8.476], [7.445, 2.548, 9.311], [2.102, 1.363, 6.124], [1.678, 7.81, 5.016], [0.824, 2.324, 10.021], [2.567, 0.342, 14.188], [9.574, 1.588, 8.132], [8.863, 0.294, 10.123], [6.82, 4.007, 9.622], [9.011, 5.481, 11.415], [5.544, 3.925, 10.638], [1.025, 2.388, 5.459], [9.637, 4.157, 6.207], [4.038, 8.484, 5.668], [7.383, 0.137, 8.083], [5.687, 0.768, 6.274], [4.355, 6.131, 10.502], [4.985, 5.096, 11.653], [7.27, 6.223, 15.339], [10.448, 8.305, 8.749], [4.547, 0.996, 9.446], [7.882, 4.862, 10.466], [1.365, 6.654, 7.397], [8.922, 6.267, 7.828], [8.197, 7.86, 9.896], [2.35, 7.708, 9.664], [2.509, 8.99, 5.774], [8.5, 6.8, 12.224], [2.26, 10.498, 5.249], [3.101, 1.074, 10.177], [4.19, 7.248, 8.045], [8.236, 1.189, 8.951], [9.948, 6.637, 5.481], [6.011, 10.142, 7.415], [7.526, 5.428, 5.787], [3.984, 7.467, 9.667], [5.747, 3.474, 6.189], [4.631, 9.971, 12.751], [4.978, 2.168, 6.728], [10.081, 6.092, 10.243], [9.804, 4.418, 12.297], [4.911, 2.234, 8.372], [9.001, 5.64, 6.336], [8.929, 1.357, 12.42], [5.216, 6.1, 6.149], [1.629, 1.094, 7.673], [1.812, 1.538, 11.088], [0.963, 3.523, 7.836], [6.41, 5.265, 14.334], [9.397, 7.114, 9.116], [5.469, 9.709, 11.449], [1.74, 1.497, 14.975], [8.225, 8.231, 11.5], [3.714, 4.763, 12.561], [6.133, 5.585, 12.711], [2.058, 2.639, 12.169], [6.573, 4.87, 8.242], [2.074, 9.091, 7.327], [4.711, 8.647, 10.452], [5.639, 0.622, 10.596], [0.808, 0.278, 11.47], [6.894, 9.037, 11.808], [9.613, 0.268, 11.546], [6.244, 4.941, 6.635], [4.938, 7.596, 6.677], [1.471, 7.997, 8.322], [6.199, 8.6, 6.949], [1.042, 6.544, 5.798], [1.518, 5.007, 5.514], [0.704, 3.779, 6.234], [1.255, 4.123, 16.645], [4.382, 9.63, 19.788], [6.2, 6.102, 21.875], [9.7, 3.579, 21.685], [7.498, 1.056, 18.096], [7.95, 4.986, 22.167], [7.946, 8.866, 23.621], [7.837, 10.164, 20.025], [6.2, 3.577, 21.683], [8.007, 4.986, 20.049], [2.7, 6.101, 21.876], [0.996, 10.155, 20.054], [4.449, 4.987, 22.167], [0.948, -0.261, 22.153], [7.953, 6.427, 23.687], [6.731, 4.358, 17.592], [9.699, 0.858, 21.867], [5.707, 1.971, 18.548], [0.158, 1.334, 14.477], [3.288, 6.808, 19.169], [3.367, 8.005, 14.59], [4.447, 8.866, 23.625], [4.45, 6.426, 23.69], [9.649, 0.652, 18.329], [6.197, 8.83, 21.671], [4.448, 3.613, 23.636], [9.7, 6.104, 21.865], [4.447, 1.171, 23.682], [9.7, 8.832, 21.669], [6.2, 7.576, 23.258], [10.069, 0.222, 16.311], [4.61, 4.58, 19.842], [2.7, 8.827, 21.671], [9.671, 9.286, 19.409], [4.576, 9.679, 14.765], [1.423, 1.027, 16.554], [6.007, 7.34, 18.018], [0.948, 4.987, 22.166], [9.7, 7.574, 23.252], [0.95, 3.613, 23.638], [0.949, 1.17, 23.684], [2.213, 3.029, 15.128], [2.7, 7.576, 23.258], [2.699, 0.853, 21.866], [1.833, 3.033, 18.41], [8.439, 4.689, 16.48], [9.7, 2.32, 23.265], [6.199, 2.319, 23.263], [6.736, 9.743, 17.84], [2.529, 8.554, 19.523], [7.948, 3.612, 23.639], [1.046, 5.72, 17.898], [2.698, 3.577, 21.682], [0.462, 7.684, 19.264], [3.278, 4.683, 17.282], [4.448, -0.263, 22.151], [0.945, 6.425, 23.687], [6.199, 0.854, 21.869], [6.384, 8.658, 19.495], [3.075, 6.085, 14.24], [7.949, 1.17, 23.686], [2.633, 4.9, 19.21], [0.763, 4.898, 20.144], [8.292, 7.687, 19.468], [1.62, 5.914, 15.457], [0.948, 8.865, 23.624], [9.671, 5.963, 19.168], [7.949, -0.26, 22.152], [9.508, 8.968, 17.296], [10.024, 4.027, 15.418], [6.478, 3.629, 19.546], [2.699, 2.319, 23.261], [7.51, 8.079, 16.6], [1.389, 8.984, 13.33], [2.279, 9.053, 17.645], [8.016, 2.34, 19.56], [4.915, 5.368, 15.015], [9.484, 9.17, 11.979], [9.151, 2.827, 13.893], [5.089, 5.64, 17.255], [7.323, 3.92, 14.501], [1.829, 6.605, 12.717], [0.254, 9.038, 15.157], [9.087, 6.428, 17.178], [8.354, 1.318, 16.21], [1.612, 4.78, 11.434], [3.526, 0.999, 18.009], [4.472, 0.502, 16.172], [10.373, 2.475, 19.673], [0.813, 7.627, 16.872], [9.653, 4.036, 17.981], [6.284, 8.894, 15.08]]}, "run_times": ["melt and quench of 2 cells with the learned potential PET-MAD, 64 runs (164 atoms): 2,017 to 5,329 s each on 4 vCPUs (AMD EPYC, Intel Xeon).", "r²SCAN relaxation, 128 runs (164 atoms): 129 to 757 s each on 16 vCPUs (AMD EPYC, Intel Xeon).", "HSE06 single point, 4 runs (164 atoms): 446 to 732 s each on 16 vCPUs (AMD EPYC, Intel Xeon)."]}